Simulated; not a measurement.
{"material": "amorphous AlHoO₃ on monolayer MoSe₂", "family": "amorphous insulators on monolayer channels", "design": {"channel": "MoSe2", "host": "Al", "guest": "Ho", "share": 0.5, "nitrogen": 0}, "what": "one periodic stack of amorphous AlHoO₃ and monolayer MoSe₂, with two interfaces", "formula": "Al26Ho26Mo12H8O82Se24", "method": "A stack is periodic, with one perfect trigonal prismatic sheet of 12 formula units between the two faces of a film of the insulator. The film was melted and quenched alone by the learned potential PET-MAD, with every mass set to 25 u, and four hydrogens on each face, which extra anions balance (two H₂O in an oxide). Restraints kept it within 21 Å, the anions apart, and each hydrogen on an anion near its face. That potential, with D3's dispersion, laid the sheet on the film and set the stack's height. Then r²SCAN+rVV10 relaxed its atoms for up to about eight steps at Γ, and r²SCAN at one other k-point lined up the sheet and the film's middle by the potentials at their atoms. The insulator's edges are medians over 6 cells of the glass alone, which PET-MAD quenched and r²SCAN relaxed. They are from PBE0 with 1/ε∞ of exact exchange, in one snapshot of PET-MAD's zero-point and 300 K vibrations. The sheet is cut from the 2H crystal, as r²SCAN+rVV10 relaxes that. Its edges are the free sheet's in HSE06, each moved as spin–orbit coupling moves r²SCAN's. The code is our DFT code, but for the crystal, the spin–orbit shifts and the glass's ε∞, which are VASP's.", "check_against_measurements": {"summary": "This method failed its check, against 20 barriers for holes by photoemission on MoS₂ and WS₂ of one or more layers. A change of insulator was 1.31 eV off (root mean square), where 0.5 was allowed and predicting no change gives 1.28. The values were 1.0 eV off, and the worst, one each of TiO₂ and ZnO, 2.5 eV. Three changes of channel on silica were 0.95 eV off, against 0.57. Six conduction edges by internal photoemission were from 0.4 eV too low to 1.4 eV too high. These figures are from before hydrogen was tethered to the anions in the melt. The channel's gap, which the barrier for electrons subtracts, is unchecked, as are the density, the permittivity and the bonds.", "properties": {}}, "known_limit": "Where our DFT code holds a lanthanide's 4f shell in the core, it uses pslibrary's PAW files with an added f projector. That projector was set by agreement with VASP, so a repeat in VASP isn't wholly independent.", "caveats": ["The barriers rest on the dipoles of the film's faces, which the potential and the assumed amount of hydrogen set, and the standard errors leave that out. The potential feels no long-range field, and nothing keeps a film unpolarised. So a stack's barriers are for the film's middle, between faces whose own can differ by 2 eV. An insulator that is grown on a sheet may meet it quite differently, and its screening of the sheet's gap isn't included.", "A stack has a gap if r²SCAN gives it over 0.3 eV at its one k-point. The others are averaged in, and the mean is unsound if they are the majority.", "The learned potential treated Ho as Y. DFT has Ho with its 4f shell in the core, so the edges leave out any 4f levels.", "By our own rule, a cell is partly crystallised if its cations' strongest Bragg peak is over half a perfect crystal's. Glassy ones have 0.15 to 0.4 of it, and some lie between.", "The hybrid's gaps of these glasses can miss those of real films by about 2 eV either way. Silica's is 9.9 eV against a measured 8.9 (Afanas'ev and Stesmans, 2000).", "The quick quench leaves defects in some films, such as molecules of water, or silicon with under four anions."], "this_stack": {"electron_barrier_ev": 3.183, "hole_barrier_ev": 1.388, "r2scan_gap_at_one_k_point_ev": 1.569}, "mean_of_all_stacks": {"electron_barrier_ev": 2.494, "hole_barrier_ev": 2.077, "percent_with_a_gap": 100.0}, "partly_crystallised": false, "strongest_bragg_peak_of_the_cations": 0.205, "closest_pair_across_without_hydrogen": {"atoms": "Se–O", "angstrom": 3.01}, "hydrogens_on_no_anion": 0, "oxygens_with_two_or_more_hydrogens": 0, "quench_ps": 14.4, "structure_from_learned_potential": {"lattice_angstrom": [[11.46, 0.0, 0.0], [-5.73, 9.924, 0.0], [0.0, 0.0, 25.723]], "sites_fractional": [["Mo", 0.1355, 0.6503, 0.0621], ["Se", 0.8031, 0.3192, 0.9975], ["Se", 0.7995, 0.3163, 0.1267], ["Mo", 0.3013, 0.984, 0.0616], ["Se", 0.9685, 0.6512, 0.9983], ["Se", 0.9699, 0.6527, 0.1258], ["Mo", 0.1348, 0.15, 0.0635], ["Se", 0.8001, 0.8161, 0.9983], ["Se", 0.8024, 0.8182, 0.1271], ["Mo", 0.2974, 0.4804, 0.0646], ["Se", 0.9689, 0.1513, 0.9989], ["Se", 0.9674, 0.1518, 0.1266], ["Mo", 0.4662, 0.8164, 0.0613], ["Se", 0.1352, 0.4828, 0.9984], ["Se", 0.1323, 0.4845, 0.1281], ["Mo", 0.4673, 0.3166, 0.063], ["Se", 0.1339, 0.9846, 0.998], ["Se", 0.1357, 0.9831, 0.1271], ["Mo", 0.6352, 0.65, 0.0636], ["Se", 0.2994, 0.3162, 0.9995], ["Se", 0.3013, 0.3156, 0.1285], ["Mo", 0.8009, 0.9841, 0.0622], ["Se", 0.4641, 0.6435, 0.0011], ["Se", 0.4676, 0.6518, 0.1273], ["Mo", 0.6343, 0.1526, 0.0611], ["Se", 0.3008, 0.8165, 0.9968], ["Se", 0.3023, 0.8178, 0.1251], ["Mo", 0.8019, 0.4837, 0.0626], ["Se", 0.4671, 0.1523, 0.9971], ["Se", 0.4679, 0.1497, 0.1264], ["Mo", 0.9688, 0.8185, 0.0625], ["Se", 0.6351, 0.4845, 0.9988], ["Se", 0.635, 0.483, 0.1276], ["Mo", 0.9679, 0.3186, 0.0629], ["Se", 0.6346, 0.984, 0.9972], ["Se", 0.6308, 0.9851, 0.1241], ["O", 0.3073, 0.8036, 0.6656], ["O", 0.5787, 0.3033, 0.2964], ["O", 0.831, 0.6557, 0.8135], ["Ho", 0.7586, 0.2942, 0.5448], ["Al", 0.7191, 0.8505, 0.7522], ["Al", 0.9236, 0.808, 0.4626], ["O", 0.5718, 0.5877, 0.5547], ["O", 0.9947, 0.9887, 0.8053], ["O", 0.2872, 0.8227, 0.2421], ["O", 0.9858, 0.773, 0.2877], ["O", 0.2271, 0.6631, 0.4553], ["O", 0.6449, 0.9132, 0.5992], ["Al", 0.0482, 0.3411, 0.5398], ["Ho", 0.8587, 0.8612, 0.2654], ["Ho", 0.1415, 0.685, 0.5232], ["O", 0.4545, 0.6658, 0.6224], ["O", 0.4511, 0.8198, 0.7969], ["Al", 0.5359, 0.7559, 0.5664], ["Al", 0.422, 0.661, 0.7705], ["O", 0.5116, 0.4026, 0.3934], ["Ho", 0.0019, 0.2494, 0.327], ["Ho", 0.2946, 0.8328, 0.7461], ["Ho", 0.6992, 0.429, 0.4302], ["O", 0.9334, 0.0209, 0.3191], ["O", 0.0877, 0.2876, 0.7272], ["Ho", 0.1009, 0.661, 0.2755], ["Ho", 0.9687, 0.1629, 0.7997], ["Al", 0.2471, 0.3165, 0.7072], ["O", 0.5647, 0.7318, 0.723], ["O", 0.6327, 0.802, 0.5058], ["O", 0.5288, 0.0768, 0.671], ["O", 0.3621, 0.4804, 0.6903], ["Ho", 0.795, 0.3787, 0.3054], ["Ho", 0.4366, 0.8458, 0.4542], ["Al", 0.9548, 0.561, 0.6359], ["Al", 0.5186, 0.612, 0.6716], ["O", 0.3063, 0.0306, 0.5957], ["O", 0.7581, 0.9755, 0.2229], ["O", 0.6484, 0.3414, 0.7052], ["O", 0.6629, 0.5986, 0.6626], ["O", 0.4747, 0.5609, 0.4528], ["O", 0.8864, 0.196, 0.5515], ["Ho", 0.6302, 0.9501, 0.8433], ["Ho", 0.5651, 0.6399, 0.3725], ["O", 0.1954, 0.7605, 0.3491], ["O", 0.8996, 0.8623, 0.628], ["O", 0.4547, 0.4286, 0.8862], ["O", 0.8455, 0.8171, 0.7306], ["Al", 0.5042, 0.1918, 0.8095], ["O", 0.437, 0.9802, 0.3744], ["Ho", 0.3115, 0.3539, 0.4419], ["O", 0.2799, 0.6038, 0.2929], ["O", 0.0283, 0.4769, 0.6656], ["O", 0.526, 0.3542, 0.6189], ["O", 0.0831, 0.0977, 0.5624], ["O", 0.3243, 0.2673, 0.7546], ["O", 0.0111, 0.4502, 0.3306], ["Ho", 0.4591, 0.9452, 0.6064], ["O", 0.7019, 0.8118, 0.817], ["Al", 0.7392, 0.1745, 0.4219], ["O", 0.2204, 0.392, 0.3671], ["Al", 0.0748, 0.1146, 0.4929], ["Al", 0.6938, 0.0479, 0.2702], ["Al", 0.6811, 0.4502, 0.6515], ["O", 0.4499, 0.5394, 0.803], ["Ho", 0.8537, 0.0462, 0.6093], ["O", 0.1703, 0.3192, 0.265], ["O", 0.9056, 0.5061, 0.2372], ["O", 0.8486, 0.1808, 0.6682], ["O", 0.1102, 0.2849, 0.4856], ["O", 0.5816, 0.3752, 0.8051], ["O", 0.032, 0.8081, 0.511], ["Al", 0.747, 0.9373, 0.4666], ["O", 0.2685, 0.6241, 0.7414], ["Al", 0.2153, 0.2544, 0.5902], ["Al", 0.5134, 0.1346, 0.3336], ["Al", 0.8312, 0.7316, 0.6729], ["Ho", 0.2129, 0.0691, 0.7982], ["O", 0.5427, 0.049, 0.2788], ["O", 0.3909, 0.0731, 0.7582], ["Al", 0.5155, 0.4153, 0.5576], ["Al", 0.7896, 0.9674, 0.3595], ["Ho", 0.3955, 0.1288, 0.5199], ["O", 0.072, 0.7063, 0.6046], ["O", 0.8493, 0.1302, 0.3894], ["Ho", 0.4177, 0.8355, 0.3141], ["O", 0.6566, 0.9124, 0.3138], ["O", 0.8769, 0.6065, 0.6883], ["Ho", 0.1908, 0.5791, 0.3815], ["Al", 0.6171, 0.643, 0.4914], ["Ho", 0.6314, 0.6259, 0.8544], ["O", 0.7942, 0.3168, 0.4615], ["Ho", 0.0841, 0.9021, 0.5883], ["O", 0.5735, 0.7695, 0.8978], ["O", 0.8454, 0.1174, 0.8699], ["O", 0.3753, 0.1822, 0.8495], ["O", 0.1955, 0.2682, 0.8351], ["O", 0.0146, 0.4736, 0.5365], ["O", 0.8267, 0.2086, 0.2811], ["O", 0.7564, 0.7265, 0.3267], ["Al", 0.397, 0.3599, 0.8189], ["O", 0.7618, 0.0196, 0.7615], ["O", 0.344, 0.3043, 0.5422], ["O", 0.3948, 0.7783, 0.5429], ["O", 0.3213, 0.9482, 0.4713], ["O", 0.4267, 0.718, 0.3815], ["O", 0.6164, 0.1324, 0.813], ["Ho", 0.2523, 0.5924, 0.6566], ["Al", 0.4645, 0.3331, 0.3299], ["O", 0.7618, 0.6547, 0.4625], ["O", 0.6589, 0.0248, 0.4591], ["Ho", 0.4209, 0.184, 0.6761], ["O", 0.5617, 0.1177, 0.5511], ["Ho", 0.236, 0.9617, 0.3958], ["Al", 0.969, 0.3279, 0.7005], ["O", 0.2124, 0.1249, 0.4562], ["O", 0.8306, 0.5431, 0.3642], ["O", 0.8756, 0.3325, 0.7558], ["Al", 0.9436, 0.8172, 0.7865], ["O", 0.6627, 0.2303, 0.3755], ["O", 0.5873, 0.3602, 0.5086], ["O", 0.9146, 0.9655, 0.4795], ["O", 0.3622, 0.1546, 0.3458], ["O", 0.1105, 0.8464, 0.7747], ["Ho", 0.6837, 0.1458, 0.7263], ["O", 0.7981, 0.4539, 0.606], ["O", 0.9954, 0.8244, 0.4007], ["O", 0.1585, 0.37, 0.5933], ["Ho", 0.7847, 0.4698, 0.7673], ["Al", 0.2917, 0.4596, 0.3019], ["O", 0.4474, 0.4703, 0.3052], ["Al", 0.8992, 0.714, 0.3489], ["O", 0.2374, 0.2118, 0.6543], ["O", 0.7217, 0.8477, 0.4086], ["H", 0.8646, 0.5278, 0.209], ["H", 0.1658, 0.3239, 0.2279], ["H", 0.3142, 0.9118, 0.2299], ["H", 0.8047, 0.0315, 0.1934], ["H", 0.4598, 0.3583, 0.9047], ["H", 0.1951, 0.2721, 0.8726], ["H", 0.4961, 0.7315, 0.9202], ["H", 0.8762, 0.1291, 0.9053]]}, "structure_after_r2scan": {"lattice_angstrom": [[11.46, 0.0, 0.0], [-5.73, 9.924, 0.0], [0.0, 0.0, 25.723]], "sites_fractional": [["Mo", 0.118, 0.633, 0.0577], ["Se", 0.7845, 0.3004, 0.9931], ["Se", 0.7826, 0.2984, 0.1232], ["Mo", 0.2841, 0.9658, 0.0574], ["Se", 0.9503, 0.6328, 0.9935], ["Se", 0.9519, 0.6341, 0.1223], ["Mo", 0.1184, 0.1321, 0.0585], ["Se", 0.7832, 0.7986, 0.9935], ["Se", 0.7846, 0.7998, 0.1232], ["Mo", 0.282, 0.4639, 0.0592], ["Se", 0.951, 0.133, 0.9945], ["Se", 0.951, 0.1332, 0.122], ["Mo", 0.4498, 0.7988, 0.0572], ["Se", 0.1171, 0.4652, 0.9937], ["Se", 0.1161, 0.4666, 0.1235], ["Mo", 0.4505, 0.2995, 0.0582], ["Se", 0.1169, 0.9661, 0.9931], ["Se", 0.1184, 0.9653, 0.1228], ["Mo", 0.6176, 0.6326, 0.0587], ["Se", 0.283, 0.2988, 0.9939], ["Se", 0.2841, 0.2981, 0.1235], ["Mo", 0.7823, 0.9648, 0.058], ["Se", 0.448, 0.6284, 0.9952], ["Se", 0.4499, 0.6332, 0.1231], ["Mo", 0.6172, 0.1334, 0.0574], ["Se", 0.2837, 0.799, 0.9924], ["Se", 0.2846, 0.7997, 0.1218], ["Mo", 0.7843, 0.4657, 0.0585], ["Se", 0.4506, 0.1338, 0.9928], ["Se", 0.4505, 0.1321, 0.1224], ["Mo", 0.9507, 0.8, 0.0581], ["Se", 0.6189, 0.467, 0.9941], ["Se", 0.6175, 0.4655, 0.1233], ["Mo", 0.9498, 0.3005, 0.0584], ["Se", 0.6172, 0.9664, 0.9926], ["Se", 0.614, 0.9656, 0.1214], ["O", 0.2936, 0.7864, 0.6536], ["O", 0.5806, 0.3086, 0.3021], ["O", 0.8675, 0.6718, 0.8068], ["Ho", 0.7351, 0.2708, 0.5437], ["Al", 0.7316, 0.851, 0.7461], ["Al", 0.9226, 0.8163, 0.4602], ["O", 0.6115, 0.5679, 0.5578], ["O", 0.0167, 0.9992, 0.799], ["O", 0.2836, 0.8182, 0.2451], ["O", 0.9772, 0.7705, 0.2886], ["O", 0.2269, 0.67, 0.4611], ["O", 0.6399, 0.9453, 0.6028], ["Al", 0.0615, 0.3607, 0.5491], ["Ho", 0.8521, 0.8653, 0.2712], ["Ho", 0.1781, 0.7406, 0.5289], ["O", 0.4643, 0.666, 0.6129], ["O", 0.4722, 0.8356, 0.7888], ["Al", 0.5413, 0.7951, 0.5681], ["Al", 0.4399, 0.6738, 0.764], ["O", 0.5106, 0.4079, 0.3994], ["Ho", 0.0029, 0.2542, 0.3333], ["Ho", 0.3216, 0.8512, 0.7334], ["Ho", 0.701, 0.4327, 0.4336], ["O", 0.9311, 0.0247, 0.3236], ["O", 0.0922, 0.2892, 0.7233], ["Ho", 0.099, 0.6589, 0.2812], ["Ho", 0.9736, 0.1631, 0.7944], ["Al", 0.2528, 0.321, 0.7057], ["O", 0.5773, 0.7376, 0.7147], ["O", 0.651, 0.808, 0.5166], ["O", 0.491, 0.0485, 0.6843], ["O", 0.3716, 0.4813, 0.685], ["Ho", 0.7958, 0.3805, 0.31], ["Ho", 0.4355, 0.8537, 0.4507], ["Al", 0.9727, 0.5425, 0.6152], ["Al", 0.5271, 0.6131, 0.6635], ["O", 0.2722, 0.9839, 0.5783], ["O", 0.7586, 0.9808, 0.2248], ["O", 0.6633, 0.3362, 0.708], ["O", 0.6638, 0.5882, 0.662], ["O", 0.4796, 0.5725, 0.4621], ["O", 0.896, 0.2182, 0.5574], ["Ho", 0.6422, 0.944, 0.8409], ["Ho", 0.565, 0.6402, 0.3817], ["O", 0.1954, 0.7637, 0.3527], ["O", 0.8738, 0.8611, 0.6255], ["O", 0.464, 0.4594, 0.8854], ["O", 0.8619, 0.8208, 0.7254], ["Al", 0.5363, 0.2246, 0.8178], ["O", 0.4385, 0.9784, 0.3757], ["Ho", 0.3163, 0.3662, 0.4493], ["O", 0.2745, 0.6054, 0.2968], ["O", 0.0327, 0.4776, 0.6652], ["O", 0.5419, 0.3392, 0.622], ["O", 0.081, 0.1071, 0.5649], ["O", 0.3237, 0.2778, 0.7584], ["O", 0.011, 0.4531, 0.3358], ["Ho", 0.4433, 0.9587, 0.6081], ["O", 0.7005, 0.7987, 0.8097], ["Al", 0.7432, 0.1814, 0.4265], ["O", 0.2212, 0.4, 0.3743], ["Al", 0.0741, 0.1288, 0.4956], ["Al", 0.6961, 0.0533, 0.2733], ["Al", 0.704, 0.4506, 0.6524], ["O", 0.4555, 0.5452, 0.798], ["Ho", 0.8504, 0.0548, 0.6119], ["O", 0.1702, 0.3221, 0.2727], ["O", 0.9036, 0.5082, 0.2417], ["O", 0.8394, 0.1798, 0.671], ["O", 0.1177, 0.3036, 0.4925], ["O", 0.6387, 0.4066, 0.8107], ["O", 0.0324, 0.8176, 0.5065], ["Al", 0.7455, 0.9418, 0.4724], ["O", 0.2884, 0.6401, 0.7346], ["Al", 0.2234, 0.2533, 0.5941], ["Al", 0.5147, 0.1373, 0.3367], ["Al", 0.8328, 0.7235, 0.6682], ["Ho", 0.2364, 0.0806, 0.8019], ["O", 0.5437, 0.0521, 0.2814], ["O", 0.4211, 0.109, 0.7675], ["Al", 0.5282, 0.3972, 0.5602], ["Al", 0.7858, 0.97, 0.3637], ["Ho", 0.3758, 0.119, 0.5147], ["O", 0.0386, 0.7123, 0.602], ["O", 0.8475, 0.1333, 0.3932], ["Ho", 0.4178, 0.8344, 0.3156], ["O", 0.6574, 0.9154, 0.3158], ["O", 0.868, 0.5897, 0.6846], ["Ho", 0.1896, 0.5835, 0.3877], ["Al", 0.6256, 0.6443, 0.5002], ["Ho", 0.6543, 0.6117, 0.84], ["O", 0.8059, 0.3278, 0.4644], ["Ho", 0.0545, 0.8984, 0.5834], ["O", 0.5999, 0.7783, 0.8995], ["O", 0.8575, 0.1071, 0.8661], ["O", 0.3983, 0.2246, 0.8516], ["O", 0.1911, 0.2834, 0.8391], ["O", 0.0641, 0.5172, 0.5586], ["O", 0.8298, 0.2127, 0.2857], ["O", 0.7522, 0.7331, 0.3327], ["Al", 0.376, 0.3723, 0.8236], ["O", 0.7694, 0.0181, 0.7606], ["O", 0.3515, 0.3018, 0.5464], ["O", 0.4073, 0.8105, 0.5403], ["O", 0.3083, 0.9403, 0.4669], ["O", 0.4218, 0.7157, 0.3837], ["O", 0.6298, 0.1394, 0.8196], ["Ho", 0.255, 0.5824, 0.652], ["Al", 0.4648, 0.3367, 0.3358], ["O", 0.7599, 0.6625, 0.4591], ["O", 0.6629, 0.0363, 0.4677], ["Ho", 0.4423, 0.2113, 0.6908], ["O", 0.5391, 0.1134, 0.5512], ["Ho", 0.2304, 0.9586, 0.393], ["Al", 0.9695, 0.3279, 0.6994], ["O", 0.2108, 0.1372, 0.459], ["O", 0.8289, 0.5447, 0.3659], ["O", 0.8856, 0.326, 0.7584], ["Al", 0.9731, 0.8314, 0.7774], ["O", 0.6613, 0.2323, 0.3807], ["O", 0.5818, 0.3395, 0.5057], ["O", 0.9164, 0.9764, 0.4799], ["O", 0.3636, 0.156, 0.3496], ["O", 0.1448, 0.8712, 0.7659], ["Ho", 0.6795, 0.1428, 0.7322], ["O", 0.8008, 0.4323, 0.6019], ["O", 0.9943, 0.8335, 0.3986], ["O", 0.1691, 0.3701, 0.6011], ["Ho", 0.822, 0.4829, 0.7627], ["Al", 0.2919, 0.4652, 0.3091], ["O", 0.4471, 0.475, 0.3122], ["Al", 0.8936, 0.714, 0.3503], ["O", 0.2542, 0.2101, 0.657], ["O", 0.7064, 0.8543, 0.4136], ["H", 0.8623, 0.5486, 0.2216], ["H", 0.1637, 0.3276, 0.2357], ["H", 0.3084, 0.9071, 0.2331], ["H", 0.8099, 0.04, 0.1967], ["H", 0.4655, 0.3865, 0.9037], ["H", 0.1795, 0.2864, 0.8761], ["H", 0.5143, 0.6994, 0.9059], ["H", 0.8859, 0.1199, 0.9018]]}, "definitions": "The barrier for holes is the channel's valence edge less the insulator's, and that for electrons is the insulator's conduction edge less the channel's. By our own rule, the glass's valence edge passes over one filled level for every 20 anions, which in oxides usually puts it 0.2 to 0.7 eV under the highest, and with nitrogen can put it further. Its conduction edge passes over up to as many empty levels that are spread over fewer than ten atoms.", "run_times": ["r²SCAN and HSE06 on the channel in our DFT code, 2 runs (3 to 12 atoms): 10 to 58 s each on 16 vCPUs (AMD EPYC).", "melt, quench and vibrations of the glass with PET-MAD, 6 runs (110 atoms): 1,949 to 2,790 s each on 4 vCPUs (AMD EPYC).", "r²SCAN relaxation of the glass in our DFT code, 6 runs (110 atoms): 90 to 721 s each on 16 vCPUs (AMD EPYC, Intel Xeon).", "levels of the glass in our DFT code, once with HSE06 and twice with dielectric-dependent PBE0, 6 runs (110 atoms): 188 to 344 s each on 16 vCPUs (AMD EPYC).", "melt and quench of the film with PET-MAD, 16 runs (142 atoms): 1,710 to 2,737 s each on 4 vCPUs (AMD EPYC).", "relaxation of the sheet on the film with PET-MAD and D3, 16 runs (178 atoms): 414 to 959 s each on 4 vCPUs (AMD EPYC).", "r²SCAN+rVV10 relaxation of the stack in our DFT code, 16 runs (178 atoms): 90 to 227 s each on 16 vCPUs (AMD EPYC, Intel Xeon)."]}